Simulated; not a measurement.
{"formula": "Ho3Pd4Ge4", "space_group": "Immm", "property": "optical response and colour of a metal", "method": {"name": "r²SCAN", "program": "our DFT code", "known_error": "In our tests on 21 metals, its reflectance near 633 nm missed the measured one by 4 percentage points in the median, but by 19 to 28 in copper, TiN and AuAl₂, and in an earlier test by 38 in VN."}, "notes": ["The spectrum is that of independent particles, without local fields or spin–orbit coupling. The free electrons' damping isn't calculated, but taken as 0.1 eV. The transitions between bands are smeared by 0.1 eV, and their lifetimes, which would smooth peaks and dips, are left out.", "A reflectance is a flat surface's at normal incidence, and the colour is that of its mirror reflection in daylight. They and ε are means over polarisations. The film is free-standing and has that mean ε, and the sunlight is AM1.5G. The sphere is far smaller than the wavelength, and a value for a range is a mean over photon energy. The dip is the lowest clear local minimum from 390 to 750 nm, and its place is only rough.", "The 4f electrons of Ho are held in the core, so every transition from or to them is missing.", "The lowest plasmon is taken as the first energy at which ε₁ rises through zero with an ε₂ under 2, or under 5 if that zero is sharp. The strongest peak of energy loss can lie far higher. Over 8 eV ε₁ often grazes zero, so the plasmon can be many eV wide, and another zero could have counted. Its energy hasn't been tested against measurement.", "The remaining notes are on the crystal's structure and ground state.", "Ho is calculated as trivalent, with its 4f electrons held in the core, so their moment and levels are left out. Its PAW file is pslibrary's, regenerated with an added f projector that was set by agreement with VASP."], "structure": {"cell": {"a": 4.142, "b": 7.043, "c": 13.866}, "sites": [["Ho", "2a", 0, 0, 0], ["Ho", "4j", 0.5, 0, 0.3736], ["Pd", "8l", 0, 0.2987, 0.3242], ["Ge", "4h", 0, 0.1876, 0.5], ["Ge", "4i", 0, 0, 0.2177]], "relaxed_in": "r²SCAN", "starting_structure": "a measured one from the Crystallography Open Database"}, "values": {"unscreened_plasma_energy_of_free_electrons_eV": 3.07, "least_unscreened_plasma_energy_over_polarisations_eV": 2.68, "polarisation_of_plasmon_and_onset": "along a", "lowest_plasmon_eV": 15.55, "interband_onset_eV": null, "reflectance_percent": {"450 nm": 45, "550 nm": 46, "633 nm": 45, "650 nm": 45}, "permittivity_at_633_nm": {"ε1": 7.3, "ε2": 16}, "dip_in_reflectance": {"wavelength_nm": 490, "reflectance_percent": 43}, "interband_ε2": {"0.5 eV": 34, "0.75 eV": 24, "1 eV": 17, "1.25 eV": 20, "1.5 eV": 18, "2 eV": 16, "3 eV": 16, "5 eV": 7.5}, "colour_CIELAB": {"L*": 73, "a*": 1, "b*": 0, "C*": 1}, "sunlight_absorbed_by_an_opaque_piece_percent": 51, "daylight_through_a_10_nm_film_percent": 28, "width_of_hyperbolic_range_eV": 0.0, "absorption_of_a_small_sphere_in_water_um2_per_um3": {"400 to 700 nm": 13, "700 to 1350 nm": 6.0}, "mean_interband_ε2_from_800_to_2500_nm": 22}, "ground_state": {"method": "r²SCAN", "program": "our DFT code", "energy_above_hull_meV_per_atom": 0, "magnetic_order_without_4f_moments": "none"}, "notes_on_the_results": {"notes": ["The free electrons' plasma energy is 3.07 eV (3.6 along a, 2.7 along b and 2.9 along c). The plasmon is given for light polarised along a, where the crystal conducts best. That polarisation's ε₁ first rises through zero at 0.98 eV, but with an ε₂ of 19 that is too damped to count as a plasmon. The lowest zero that is sharp, or has little loss, is the plasmon at 15.55 eV.", "For light polarised along a, the ε₂ of the transitions between bands is already over 1 at 0.3 eV, the lowest energy that is looked at, so no onset is given. A clear window, in which it stays under 1 just above the plasmon, is looked for only where the plasmon lies under 5 eV.", "At 633 nm, depending on the polarisation, it reflects 45% along a, 47% along b and 44% along c, a contrast of 3 points.", "The absorption of a small sphere of it in water has no strong, clear peak between 0.5 and 5 eV, but rises to 60 μm² per μm³ by 5 eV. The sphere's plasmon needs ε₁ near −3.5 and a small ε₂.", "From 4.22 eV to 6.14 eV, ε₁ is negative for one polarisation and positive for another, and that is the widest of several such stretches. But to count as hyperbolic it has to be larger in size than ε₂ in both, and no such range is 0.05 eV wide. Within that stretch it comes nearest at 5.04 eV, where ε is 1.1 + 7.4i along a, −0.50 + 7.7i along b and −1.1 + 7.1i along c."]}, "run_times": {"this_property": ["Our DFT code, r²SCAN single point with independent-particle optics (11 atoms, 288 k-points, 95 empty bands): 48 min on 4 vCPUs (AMD EPYC)."]}}